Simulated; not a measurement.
{"series": "A free film of tetragonal (P4₂/nmc) ZrO2 with (110) faces, with its lattice free, bare", "what_changes": "the thickness", "about": "These values are gathered from the members' own records, and the series may have further members that aren't given here. A pair of members is compared in the methods that have both. The methods disagree on it if two put it in opposite orders, each by more than any stated margin, and it's otherwise too close to tell if one is within that margin. Signs are counted likewise. A percentage is null where the mean size is within the margin. Agreement between methods doesn't show that they're right.", "quantities": [{"quantity": "the mean surface energy of its two faces, in J/m²", "methods_and_checks": ["Single points, in VASP unless another code is named, on r²SCAN+rVV10 structures that the learned potential PET-MAD searched, at 0 K with static nuclei. One-shot HSE06 is HSE06's energy and levels on r²SCAN+rVV10's orbitals, without self-consistency. r²SCAN+rVV10's bare surface energies, as means over Wulff shapes, against 17 measured on oxides, nearly all by calorimetry on powders: 28% off on average (our mark is 25%), and 7 are too large in size; the changes between them are 79% off (mark 50%), and 37 of 49 go the right way. This missed our marks. The measurements disagree too: monoclinic ZrO2 has 3.45 J/m² by its heat of solution (Radha et al., 2009), and 1.93 by that of adsorbing water (Drazin and Castro, 2015). r²SCAN+rVV10's shifts of the outer atoms, against 18 from diffraction on TiO2, Al2O3, MgO and ZnO: 64% off on average (our mark is 40%), and 12 are too large in size; 16 of 18 have the right sign. This missed our marks. A search with twice the effort, from another seed, found a lower form, by over 0.02 J/m², in 0 of 40 bare films that keep their phase. The largest gain was 0.00 J/m², or 0% of their mean surface energy. The records give the forms so found, but a film with no such start may have missed as much."], "members": [{"member": "2 layers", "note": "It has left its phase, as it was cut."}, {"member": "4 layers", "note": "It keeps its phase only while its symmetry is held. It isn't the lowest form, as even at the crystal's own lattice a film that we count as having left this phase lies 0.64 J/m² lower in r²SCAN+rVV10.", "r²SCAN+rVV10": 2.271, "r²SCAN": 2.038, "PBEsol": 1.926, "LDA": 2.172, "one-shot HSE06": 1.914, "HSE06": 1.912}, {"member": "6 layers", "note": "It isn't the lowest form, as even at the crystal's own lattice a film that we count as having left this phase lies 0.45 J/m² lower in r²SCAN+rVV10.", "r²SCAN+rVV10": 2.044, "r²SCAN": 1.809, "PBEsol": 1.707, "LDA": 1.948, "one-shot HSE06": 1.678, "HSE06": 1.677}, {"member": "8 layers", "note": "It isn't the lowest form, as even at the crystal's own lattice a film that we count as having left this phase lies 0.37 J/m² lower in r²SCAN+rVV10.", "r²SCAN+rVV10": 1.937, "r²SCAN": 1.701, "PBEsol": 1.604, "LDA": 1.842, "one-shot HSE06": 1.565, "HSE06": 1.564}], "agreement": {"margin": 0.02, "all methods": {"on_each_member's_sign": {"agree": 3, "disagree": 0}, "on_each_pair's_order": {"agree": 3, "disagree": 0}}, "r²SCAN against r²SCAN+rVV10": {"on_each_member's_sign": {"agree": 3, "disagree": 0}, "on_each_pair's_order": {"agree": 3, "disagree": 0}, "mean_difference": -0.235, "mean_absolute_difference_as_percent_of_the_mean_size": 11.3, "mean_absolute_difference_in_changes_between_members_as_percent_of_their_mean_size": 0.9}, "PBEsol against r²SCAN+rVV10": {"on_each_member's_sign": {"agree": 3, "disagree": 0}, "on_each_pair's_order": {"agree": 3, "disagree": 0}, "mean_difference": -0.338, "mean_absolute_difference_as_percent_of_the_mean_size": 16.2, "mean_absolute_difference_in_changes_between_members_as_percent_of_their_mean_size": 3.6}, "LDA against r²SCAN+rVV10": {"on_each_member's_sign": {"agree": 3, "disagree": 0}, "on_each_pair's_order": {"agree": 3, "disagree": 0}, "mean_difference": -0.0967, "mean_absolute_difference_as_percent_of_the_mean_size": 4.6, "mean_absolute_difference_in_changes_between_members_as_percent_of_their_mean_size": 1.2}, "one-shot HSE06 against r²SCAN+rVV10": {"on_each_member's_sign": {"agree": 3, "disagree": 0}, "on_each_pair's_order": {"agree": 3, "disagree": 0}, "mean_difference": -0.365, "mean_absolute_difference_as_percent_of_the_mean_size": 17.5, "mean_absolute_difference_in_changes_between_members_as_percent_of_their_mean_size": 4.5}, "HSE06 against r²SCAN+rVV10": {"on_each_member's_sign": {"agree": 3, "disagree": 0}, "on_each_pair's_order": {"agree": 3, "disagree": 0}, "mean_difference": -0.366, "mean_absolute_difference_as_percent_of_the_mean_size": 17.6, "mean_absolute_difference_in_changes_between_members_as_percent_of_their_mean_size": 4.2}}}, {"quantity": "the film's energy over the compound's usual crystal, in meV per cation", "methods_and_checks": ["Single points, in VASP unless another code is named, on r²SCAN+rVV10 structures that the learned potential PET-MAD searched, at 0 K with static nuclei. One-shot HSE06 is HSE06's energy and levels on r²SCAN+rVV10's orbitals, without self-consistency. r²SCAN+rVV10's bare surface energies, as means over Wulff shapes, against 17 measured on oxides, nearly all by calorimetry on powders: 28% off on average (our mark is 25%), and 7 are too large in size; the changes between them are 79% off (mark 50%), and 37 of 49 go the right way. This missed our marks. The measurements disagree too: monoclinic ZrO2 has 3.45 J/m² by its heat of solution (Radha et al., 2009), and 1.93 by that of adsorbing water (Drazin and Castro, 2015). r²SCAN+rVV10's shifts of the outer atoms, against 18 from diffraction on TiO2, Al2O3, MgO and ZnO: 64% off on average (our mark is 40%), and 12 are too large in size; 16 of 18 have the right sign. This missed our marks. A search with twice the effort, from another seed, found a lower form, by over 0.02 J/m², in 0 of 40 bare films that keep their phase. The largest gain was 0.00 J/m², or 0% of their mean surface energy. The records give the forms so found, but a film with no such start may have missed as much."], "members": [{"member": "2 layers", "note": "It has left its phase, as it was cut.", "r²SCAN+rVV10": 848.5, "r²SCAN": 678.9, "PBEsol": 633.4, "LDA": 823.9, "one-shot HSE06": 563.5, "HSE06": 566.4}, {"member": "4 layers", "note": "It keeps its phase only while its symmetry is held. It isn't the lowest form, as even at the crystal's own lattice a film that we count as having left this phase lies 0.64 J/m² lower in r²SCAN+rVV10.", "r²SCAN+rVV10": 998.3, "r²SCAN": 921.0, "PBEsol": 873.7, "LDA": 951.1, "one-shot HSE06": 886.6, "HSE06": 884.7}, {"member": "6 layers", "note": "It isn't the lowest form, as even at the crystal's own lattice a film that we count as having left this phase lies 0.45 J/m² lower in r²SCAN+rVV10.", "r²SCAN+rVV10": 623.5, "r²SCAN": 577.7, "PBEsol": 548.4, "LDA": 590.7, "one-shot HSE06": 558.4, "HSE06": 556.8}, {"member": "8 layers", "note": "It isn't the lowest form, as even at the crystal's own lattice a film that we count as having left this phase lies 0.37 J/m² lower in r²SCAN+rVV10.", "r²SCAN+rVV10": 460.6, "r²SCAN": 430.9, "PBEsol": 409.7, "LDA": 435.0, "one-shot HSE06": 419.5, "HSE06": 418.1}], "agreement": {"margin": 8.0, "all methods": {"on_each_member's_sign": {"agree": 4, "disagree": 0}, "on_each_pair's_order": {"agree": 5, "disagree": 0, "too_close_to_tell": 1}}, "r²SCAN against r²SCAN+rVV10": {"on_each_member's_sign": {"agree": 4, "disagree": 0}, "on_each_pair's_order": {"agree": 6, "disagree": 0}, "mean_difference": -80.6, "mean_absolute_difference_as_percent_of_the_mean_size": 11.0, "mean_absolute_difference_in_changes_between_members_as_percent_of_their_mean_size": 24.5}, "PBEsol against r²SCAN+rVV10": {"on_each_member's_sign": {"agree": 4, "disagree": 0}, "on_each_pair's_order": {"agree": 6, "disagree": 0}, "mean_difference": -116.0, "mean_absolute_difference_as_percent_of_the_mean_size": 15.9, "mean_absolute_difference_in_changes_between_members_as_percent_of_their_mean_size": 29.5}, "LDA against r²SCAN+rVV10": {"on_each_member's_sign": {"agree": 4, "disagree": 0}, "on_each_pair's_order": {"agree": 6, "disagree": 0}, "mean_difference": -32.5, "mean_absolute_difference_as_percent_of_the_mean_size": 4.4, "mean_absolute_difference_in_changes_between_members_as_percent_of_their_mean_size": 4.1}, "one-shot HSE06 against r²SCAN+rVV10": {"on_each_member's_sign": {"agree": 4, "disagree": 0}, "on_each_pair's_order": {"agree": 5, "disagree": 0, "too_close_to_tell": 1}, "mean_difference": -126.0, "mean_absolute_difference_as_percent_of_the_mean_size": 17.2, "mean_absolute_difference_in_changes_between_members_as_percent_of_their_mean_size": 42.3}, "HSE06 against r²SCAN+rVV10": {"on_each_member's_sign": {"agree": 4, "disagree": 0}, "on_each_pair's_order": {"agree": 6, "disagree": 0}, "mean_difference": -126.0, "mean_absolute_difference_as_percent_of_the_mean_size": 17.2, "mean_absolute_difference_in_changes_between_members_as_percent_of_their_mean_size": 41.7}}}, {"quantity": "the film's gap, in eV", "methods_and_checks": ["Single points, in VASP unless another code is named, on r²SCAN+rVV10 structures that the learned potential PET-MAD searched, at 0 K with static nuclei. One-shot HSE06 is HSE06's energy and levels on r²SCAN+rVV10's orbitals, without self-consistency. The crystals' ionisation energies in HSE06, one-shot or self-consistent, against 9 from photoemission on oxides and GaN: 7% off on average (our mark is 10%), and 3 are too large in size; the changes between them are 71% off (mark 50%), and 24 of 27 go the right way. This missed our marks. A search with twice the effort, from another seed, found a lower form, by over 0.02 J/m², in 0 of 40 bare films that keep their phase. The largest gain was 0.00 J/m², or 0% of their mean surface energy. The records give the forms so found, but a film with no such start may have missed as much. One-shot gaps are wider than self-consistent ones by 10% in TiO2, 32% in CeO2, and within 5% of them in our other compounds that had both."], "members": [{"member": "2 layers", "note": "It has left its phase, as it was cut.", "r²SCAN+rVV10": 5.08, "one-shot HSE06": 6.33, "HSE06": 6.22}, {"member": "4 layers", "note": "It keeps its phase only while its symmetry is held. It isn't the lowest form, as even at the crystal's own lattice a film that we count as having left this phase lies 0.64 J/m² lower in r²SCAN+rVV10.", "r²SCAN+rVV10": 3.51, "one-shot HSE06": 4.69, "HSE06": 4.6}, {"member": "6 layers", "note": "It isn't the lowest form, as even at the crystal's own lattice a film that we count as having left this phase lies 0.45 J/m² lower in r²SCAN+rVV10.", "r²SCAN+rVV10": 3.79, "one-shot HSE06": 5.01, "HSE06": 4.89}, {"member": "8 layers", "note": "It isn't the lowest form, as even at the crystal's own lattice a film that we count as having left this phase lies 0.37 J/m² lower in r²SCAN+rVV10.", "r²SCAN+rVV10": 3.84, "one-shot HSE06": 5.06, "HSE06": 4.94}], "agreement": {"margin": 0.05, "all methods": {"on_each_member's_sign": {"agree": 4, "disagree": 0}, "on_each_pair's_order": {"agree": 5, "disagree": 0, "too_close_to_tell": 1}}, "one-shot HSE06 against r²SCAN+rVV10": {"on_each_member's_sign": {"agree": 4, "disagree": 0}, "on_each_pair's_order": {"agree": 5, "disagree": 0, "too_close_to_tell": 1}, "mean_difference": 1.22, "mean_absolute_difference_as_percent_of_the_mean_size": 30.0, "mean_absolute_difference_in_changes_between_members_as_percent_of_their_mean_size": 4.4}, "HSE06 against r²SCAN+rVV10": {"on_each_member's_sign": {"agree": 4, "disagree": 0}, "on_each_pair's_order": {"agree": 5, "disagree": 0, "too_close_to_tell": 1}, "mean_difference": 1.11, "mean_absolute_difference_as_percent_of_the_mean_size": 27.3, "mean_absolute_difference_in_changes_between_members_as_percent_of_their_mean_size": 3.2}}}, {"quantity": "the crystal's ionisation energy through the film's faces, as their mean, in eV", "methods_and_checks": ["Single points, in VASP unless another code is named, on r²SCAN+rVV10 structures that the learned potential PET-MAD searched, at 0 K with static nuclei. One-shot HSE06 is HSE06's energy and levels on r²SCAN+rVV10's orbitals, without self-consistency. The crystals' ionisation energies in HSE06, one-shot or self-consistent, against 9 from photoemission on oxides and GaN: 7% off on average (our mark is 10%), and 3 are too large in size; the changes between them are 71% off (mark 50%), and 24 of 27 go the right way. This missed our marks. A search with twice the effort, from another seed, found a lower form, by over 0.02 J/m², in 0 of 40 bare films that keep their phase. The largest gain was 0.00 J/m², or 0% of their mean surface energy. The records give the forms so found, but a film with no such start may have missed as much. One-shot gaps are wider than self-consistent ones by 10% in TiO2, 32% in CeO2, and within 5% of them in our other compounds that had both."], "members": [{"member": "2 layers", "note": "It has left its phase, as it was cut."}, {"member": "4 layers", "note": "It keeps its phase only while its symmetry is held. It isn't the lowest form, as even at the crystal's own lattice a film that we count as having left this phase lies 0.64 J/m² lower in r²SCAN+rVV10.", "r²SCAN+rVV10": 8.26, "one-shot HSE06": 8.99, "HSE06": 9.02}, {"member": "6 layers", "note": "It isn't the lowest form, as even at the crystal's own lattice a film that we count as having left this phase lies 0.45 J/m² lower in r²SCAN+rVV10.", "r²SCAN+rVV10": 8.19, "one-shot HSE06": 8.91, "HSE06": 8.94}, {"member": "8 layers", "note": "It isn't the lowest form, as even at the crystal's own lattice a film that we count as having left this phase lies 0.37 J/m² lower in r²SCAN+rVV10.", "r²SCAN+rVV10": 8.18, "one-shot HSE06": 8.9, "HSE06": 8.93}], "agreement": {"margin": 0.05, "all methods": {"on_each_member's_sign": {"agree": 3, "disagree": 0}, "on_each_pair's_order": {"agree": 2, "disagree": 0, "too_close_to_tell": 1}}, "one-shot HSE06 against r²SCAN+rVV10": {"on_each_member's_sign": {"agree": 3, "disagree": 0}, "on_each_pair's_order": {"agree": 2, "disagree": 0, "too_close_to_tell": 1}, "mean_difference": 0.723, "mean_absolute_difference_as_percent_of_the_mean_size": 8.8, "mean_absolute_difference_in_changes_between_members_as_percent_of_their_mean_size": 12.5}, "HSE06 against r²SCAN+rVV10": {"on_each_member's_sign": {"agree": 3, "disagree": 0}, "on_each_pair's_order": {"agree": 2, "disagree": 0, "too_close_to_tell": 1}, "mean_difference": 0.753, "mean_absolute_difference_as_percent_of_the_mean_size": 9.2, "mean_absolute_difference_in_changes_between_members_as_percent_of_their_mean_size": 12.5}}}, {"quantity": "the mean strain of the free lattice, in per cent", "methods_and_checks": ["Single points, in VASP unless another code is named, on r²SCAN+rVV10 structures that the learned potential PET-MAD searched, at 0 K with static nuclei. One-shot HSE06 is HSE06's energy and levels on r²SCAN+rVV10's orbitals, without self-consistency. It hasn't been checked against measurements. A search with twice the effort, from another seed, found a lower form, by over 0.02 J/m², in 0 of 40 bare films that keep their phase. The largest gain was 0.00 J/m², or 0% of their mean surface energy. The records give the forms so found, but a film with no such start may have missed as much."], "members": [{"member": "2 layers", "note": "It has left its phase, as it was cut.", "r²SCAN+rVV10": -0.58}, {"member": "4 layers", "note": "It keeps its phase only while its symmetry is held. It isn't the lowest form, as even at the crystal's own lattice a film that we count as having left this phase lies 0.64 J/m² lower in r²SCAN+rVV10.", "r²SCAN+rVV10": -2.0}, {"member": "6 layers", "note": "It isn't the lowest form, as even at the crystal's own lattice a film that we count as having left this phase lies 0.45 J/m² lower in r²SCAN+rVV10.", "r²SCAN+rVV10": -1.55}, {"member": "8 layers", "note": "It isn't the lowest form, as even at the crystal's own lattice a film that we count as having left this phase lies 0.37 J/m² lower in r²SCAN+rVV10.", "r²SCAN+rVV10": -1.34}]}]}